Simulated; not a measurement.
{"film": "amorphous In–Si oxide (In:Si = 5:1)", "defect": "an oxygen vacancy", "series": "Oxygen vacancies in amorphous In–Si oxide (In:Si = 5:1), from site to site", "method": "Plane-wave PAW DFT in our DFT code, at the one k-point (¼, ¼, ¼) and at the film's own fixed lattice. r²SCAN found the structures, with the middle of a smooth cutoff at 330 eV in the searches and then at 540 eV. HSE06, DD-PBE0 and HISS are single points at those structures, at 510 eV. DD-PBE0 has 1/ε∞ = 0.274 of exact exchange, by the film's calculated ε∞, and HISS is a double range-separated hybrid. An even number of electrons was relaxed without spin, and then tested for a lower magnetic state in r²SCAN, but in the hybrids only at saddles with a narrow gap. \"HSE06, relaxed\" is no single point, but has each structure converged again in HSE06. At each charge DFT relaxed starting structures about the site, and for a full shell that stayed there a learned potential proposed more. The lowest form at the site was taken, which needn't be the lowest in the cell. Where hops were searched, it then settled, step by step, into any lower minimum that it reaches with its electrons kept, either over less than 0.2 eV or, if that minimum is no hop away, by a way no higher than its lowest hop. Values are for the settled form unless they say otherwise. A vacancy lies at that O site of the perfect film which is left over when all O are matched to those by the least movement, so it can move while trapped electrons stay on some of the same metals. An ionised one often settles at another site, and its main level then includes that move. Annealing, which wasn't done, would let an ionised one find lower sites and the glass close up further about it, and so raise its levels. Where no other start held two electrons, some moved metals or an O by 1 to 3 Å to make room for them, and how fast such a form arises is unknown. A formation energy has the Fermi level at the conduction edge, counts O from ½O₂ and H from ½H₂ at rest, and has Kumagai and Oba's correction for a charge's images. A level (q/q′) is the Fermi level at which those charges tie. Levels are counted from the same method's conduction edge in the perfect cell, with its atoms at rest, so a negative one is in the gap and a positive one in the band. That edge is at Γ, from a 2×2×2 mesh. Electrons that spread over more than a quarter of the atoms are the band's, and give no value. Atoms' shares and charges, lengths and harmonic wavenumbers are r²SCAN's. A free energy adds the ideal gas and three modes for each atom that comes or goes, and no other change in the film's vibrations or edges. To see whether the glass itself had relaxed, each full shell's form was undone, with any missing O put back in the best of up to 25 holes. A form one hop away wasn't, and may include such a gain. It's the end of one of the lowest few hops, and others may end lower. A metal counts as bonded to O and to H within 2.65 and 2.45 Å for In and 2.15 and 1.95 Å for Si. A bond to O is broken or made if it passes that by 0.15 Å on both sides. Coordinates are in Å from the O, the vacant site, the H or the middle of two H.", "film's_making": "The film is modelled by 6 cubic and periodic cells of 155 atoms, with no surface and no hydrogen of their own. They're fully oxidised (In at +3, Si at +4), so no cation dopes them, and they have no carriers. A learned potential cooled each from a melt, at 30 K/ps from 1,900 to 700 K, at no pressure. Its cations began mixed at random, and cells so small can't show whether they would separate. r²SCAN relaxed the cells to zero pressure, though a cube keeps a shear stress, mostly of 1 to 2 GPa, and aged them: it put a vacancy (neutral, and +2) or a proton at each O, or a hydride beside each metal atom, relaxed, undid that and relaxed again, and kept forms that were over 0.04 eV lower with no O–O or metal–metal bond. A wider search can still find lower ones. A sputtered or ALD film isn't made so, and its structure may differ.", "known_errors": "A random sample of defects was repeated, across some tens of amorphous oxides of In or Sn with various other cations. At the same structures, 34 r²SCAN levels differed in VASP by 0.03 eV, and 70 formation energies by 0.05 (root mean squares; 2 and 4% of the gap). From each method's conduction edge, 136 levels lay on average 0.53 eV higher in r²SCAN than in the RPA with G₀W₀'s edge, and 0.38 higher in HSE06 (20 and 14% of G₀W₀'s gap). DD-PBE0's and HISS's differed from the RPA's by 2 and 4% of it (root mean squares), though their gaps are 19 and 23% wider. None of those was a one-electron level, or that of a hydroxyl's own search. The following tests are of the same methods in amorphous In–Ga–Zn oxides, and not in this film. At 34 sites r²SCAN's search was repeated with twice the effort and another seed. Of their 60 forms, 49 kept their energy within 0.05 eV. Seven came out lower, by up to 0.4 eV (about 30% of r²SCAN's gap), and four higher, by up to 0.75. Forms in five compositions were relaxed again in cells eight times as large, in r²SCAN at the lower cutoff and with no new search. Some bare vacancies then gave their electrons to the band, and fell by 0.4 to 1.5 eV (30% of r²SCAN's gap or more), so the small cell can hold forms that a film wouldn't. They were all three neutral ones whose filled level lay within 0.3 eV of the conduction edge, three of 13 from there to 0.7, and seven of nine at +1 within 0.6, but none of 13 deeper forms. With electrons kept at the defect, 39 levels moved by 0.05 eV (root mean square; 4% of that gap), and 81 formation energies by 0.06, but 20 others, in which more than five atoms move over 0.5 Å, by 0.18 (15%). Where the ionised vacancy barely stays at its site, how far it settles depends on the search. ", "lab_check": "Nothing that this method gives for defects in this film has been checked against measurements. Against six measured amorphous oxides with Sn or Mg, HSE06's gaps were on average 31% too narrow, and HISS's and DD-PBE0's 12 and 15% off (root mean squares). What follows is of the same method in oxides of In, Ga and Zn alone. We found no measured thermodynamic level or formation energy of this defect in an amorphous film, so those and their trends with composition are unchecked. In crystalline ZnO, each method makes the vacancy deep, with no stable +1 charge, as is observed. Its filled level's depth there was 32% (1.0 eV) less than its absorption peak's energy in HSE06, which misses our bar of 0.8 eV, and 9 to 11% less in DD-PBE0 and HISS. With no bar set, 53 neutral vacancies' filled levels in amorphous InGaZnO₄ were compared with the mean optical depths of states in two sorts of transistor, which were put down to vacancies only by comparison with DFT. On average HSE06's were 17 and 31% too shallow, DD-PBE0's 36 and 13% too deep, and HISS's within 15%. HSE06's gap of amorphous InGaZnO₄ is 21% under measured ones, and DD-PBE0's and HISS's are 8 to 9% over.", "cell": {"atoms": "In50 Si10 O95", "side_Å": 12.62, "film's_density_g/cm³": 6.14}, "site": "cell 6, site 67 (In2Si), an O that was chosen at random, apart from its cell's others", "that_O_in_the_perfect_film": {"its_metals_(and_how_many_O_each_has)": "Si at 1.63 Å (4 O), In at 2.24 Å (5 O), In at 2.30 Å (5 O)", "Bader_charge_e": -1.51, "electron's_potential_energy_over_the_mean_at_O_eV": -0.57, "atoms_within_3.5_Å_xyz": "O 0.00 0.00 0.00; Si -1.61 0.30 -0.02; In 1.07 1.96 -0.15; In -0.45 -2.00 1.03; O -2.13 -0.44 1.40; O -1.81 1.86 -0.35; O -2.49 -0.66 -1.00; O 1.38 -1.48 1.97; O 0.03 0.84 -2.92; O 1.62 1.13 2.38; O 2.35 1.60 -1.75; Si 1.28 -0.34 3.12"}, "cell's_gap_eV": {"r²SCAN": 1.28, "HSE06": 2.3, "DD-PBE0": 3.24, "HISS": 3.28, "HSE06, relaxed": 2.37}, "calculated_static_permittivity_in_the_correction": 13.7, "charges": [{"charge": "+2", "starting_structures": "19, of which 3 went to another place or bonding", "film's_change": {"furthest_move": "O by 1.78 Å", "move_over_0.5_Å": "18 O, 6 In and 3 Si", "bonds_broken": "15 In–O", "bonds_made": "11 In–O and 1 Si–O"}, "atoms_within_3.5_Å_xyz": "O -0.88 1.68 -0.52; O 1.85 0.50 -0.46; O -1.69 -0.26 1.31; Si -2.06 0.73 0.05; In -0.60 -2.07 1.02; O 1.26 -1.32 1.80; O -0.06 -2.43 -0.88; In 0.75 -1.04 -2.37; In 1.27 2.39 -0.37; O -2.67 -0.31 -1.08; O 0.40 0.93 -2.90; O 1.68 1.27 2.31; Si 1.28 -0.21 2.98; Si 3.29 0.02 -0.97", "formation_energy_eV": {"r²SCAN": 2.87, "HSE06": 2.82, "DD-PBE0": 3.62, "HISS": 3.68, "HSE06, relaxed": 2.92}, "of_which_the_images'_correction_in_r²SCAN_eV": 0.34}, {"charge": "+1", "starting_structures": "6, of which 3 gave electrons to the conduction band", "trapped_electrons": {"of_the_highest_filled_level": "Si with 3 O has 18% (and gains 0.51 e), In with 3 O has 16% (and gains 0.40 e)", "closest_of_those_metals": "Si–In at 2.71 Å, against 2.79 in the perfect film"}, "film's_change": {"furthest_move": "O by 1.12 Å", "move_over_0.5_Å": "1 O and 1 In", "bonds_broken": "3 In–O", "bonds_made": "2 In–O"}, "trapped_electrons'_Kohn–Sham_level_eV": {"r²SCAN": -1.45, "HSE06": -2.21, "DD-PBE0": -3.11, "HISS": -3.03, "HSE06, relaxed": -2.17}, "formation_energy_eV": {"r²SCAN": 4.81, "HSE06": 4.75, "DD-PBE0": 5.17, "HISS": 5.39, "HSE06, relaxed": 4.78}, "of_which_the_images'_correction_in_r²SCAN_eV": 0.07}, {"charge": "0", "starting_structures": "28, of which 4 gave electrons to the conduction band", "trapped_electrons": {"of_the_highest_filled_level": "In with 3 O has 15% (and gains 0.67 e), Si with 3 O has 13% (and gains 0.71 e)", "closest_of_those_metals": "In–Si at 2.53 Å, against 2.79 in the perfect film"}, "film's_change": {"furthest_move": "O by 1.05 Å", "move_over_0.5_Å": "2 O", "bonds_broken": "2 In–O", "bonds_made": "1 In–O"}, "atoms_within_3.5_Å_xyz": "O -0.91 1.35 -0.25; Si -1.67 -0.03 0.09; In -0.44 -2.15 0.77; In 1.09 2.18 -0.15; O 1.38 -1.44 1.81; O -2.68 -0.48 -1.09; O 1.57 1.16 2.27; O -2.70 -0.06 1.36; O 0.08 0.81 -2.99; Si 1.21 -0.33 2.98; O 2.29 1.61 -1.73", "trapped_electrons'_Kohn–Sham_level_eV": {"r²SCAN": -1.3, "HSE06": -2.06, "DD-PBE0": -2.94, "HISS": -2.8, "HSE06, relaxed": -2.09}, "formation_energy_eV": {"r²SCAN": 3.86, "HSE06": 3.48, "DD-PBE0": 3.49, "HISS": 3.66, "HSE06, relaxed": 3.47}}], "level_(+2/0)_from_the_conduction_edge_eV": {"r²SCAN": 0.5, "HSE06": 0.33, "DD-PBE0": -0.06, "HISS": -0.01, "HSE06, relaxed": 0.27}, "stable_charge_at_the_conduction_edge,_before_any_hop": {"r²SCAN": "+2", "HSE06": "+2", "DD-PBE0": "0", "HISS": "0", "HSE06, relaxed": "+2"}, "those_methods_agree_on_it": false, "levels_with_every_charge_at_the_chosen_site_eV": {"(+2/+1)": {"r²SCAN": 1.94, "HSE06": 1.93, "DD-PBE0": 1.56, "HISS": 1.71, "HSE06, relaxed": 1.85}, "(+1/0)": {"r²SCAN": -0.95, "HSE06": -1.27, "DD-PBE0": -1.68, "HISS": -1.73, "HSE06, relaxed": -1.31}}, "correlation_energy_U_there,_the_second_electron's_level_less_the_first's_eV": {"r²SCAN": -2.89, "HSE06": -3.2, "DD-PBE0": -3.24, "HISS": -3.44, "HSE06, relaxed": -3.16}, "notes": ["At charge +2, the film doesn't go back once the defect is undone, but in r²SCAN stays 0.39 eV over where it began."], "note_on_the_runs": "A run of rough relaxations has up to four, with the time of all and the steps of the longest.", "run_times": ["rough r²SCAN relaxations of a search, in our DFT code, 36 runs (154 to 155 atoms): 65 to 2,240 s each on 4 vCPUs (AMD EPYC, Intel Xeon).", "relaxations with a learned potential, and not DFT, 2 runs (154 atoms): 5 to 7 s each on one shared H100.", "r²SCAN relaxation and single point, in our DFT code, 5 runs (154 to 155 atoms): 147 to 428 s each on 8 vCPUs (AMD EPYC, Intel Xeon).", "single points in HSE06, DD-PBE0, HISS, with the search for lower states, in our DFT code, 4 runs (154 to 155 atoms): 35 to 147 s each on one H100.", "HSE06 relaxation and single point, in our DFT code, 4 runs (154 to 155 atoms): 22 to 57 s each on one H100.", "the molecule O₂ in each method, in our DFT code (2 atoms): 195 s on 8 vCPUs (AMD EPYC).", "r²SCAN force constants by finite differences, in our DFT code (155 atoms): 364 s on 8 vCPUs (AMD EPYC).", "single points in r²SCAN, HSE06, DD-PBE0, HISS, with the search for lower states, in our DFT code (155 atoms): 106 s on one H100.", "single points in HSE06, with the search for lower states, in our DFT code (155 atoms): 36 s on one H100."]}